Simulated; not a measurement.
{"formula": "K2Ag2HfTe4", "space_group": "C222", "property": "Bader charges", "method": {"name": "r²SCAN+rVV10, with Bader's analysis of the density", "program": "our DFT code", "known_error": "In our tests on over 100 crystals, our DFT code's and VASP's mean charges of an element differed by 0.01 e in the median, and by about 0.3 e at most, in perchlorates, where our DFT code's match a calculation with all the electrons."}, "notes": ["A Bader charge is not an oxidation state: in a salt it's usually smaller, and in an alloy it also counts how the atoms share the space.", "Our own script averages the atoms' charges, and gives any maximum of the density on a bond between two like atoms of a non-metal or metalloid to those atoms.", "The values leave out spin–orbit coupling.", "The remaining notes are on the crystal's structure and ground state.", "r²SCAN+rVV10 puts Cu's and Ag's filled d levels too high, so such a compound's gap is typically 0.6 to 1.1 eV too narrow, and can close."], "structure": {"cell": {"a": 6.384, "b": 14.594, "c": 6.373}, "sites": [["K", "4k", 0.25, 0.25, 0.2517], ["Ag", "2a", 0, 0, 0], ["Ag", "2c", 0.5, 0, 0.5], ["Hf", "2b", 0, 0.5, 0], ["Te", "8l", 0.2423, 0.3864, 0.7579]], "relaxed_in": "r²SCAN+rVV10", "starting_structure": "a calculated one, made by putting other elements into a structure from the Materials Project or the Crystallography Open Database and relaxing it with the learned potential PET-OMat"}, "values": {"mean_charges_e": {"K": 0.83, "Ag": 0.01, "Hf": 1.71, "Te": -0.85}, "mean_basin_volumes_Å3": {"K": 23.7, "Ag": 24.2, "Hf": 16.5, "Te": 46.1}}, "ground_state": {"method": "r²SCAN+rVV10", "program": "our DFT code", "energy_above_hull_meV_per_atom": 16, "magnetic_order": "none"}, "run_times": {"this_property": ["Our DFT code, r²SCAN+rVV10 single point with Bader charges (9 atoms, 128 k-points): 86 s on 4 vCPUs (Intel Xeon)."]}}